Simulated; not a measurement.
{"formula": "BP", "space_group": "F-43m", "property": "point defect", "of": {"defect": "interstitial Li"}, "method": {"name": "HSE06 supercell at one k-point, with the atoms relaxed from where r²SCAN left them after a search in PBEsol, and corrected for its size, with r²SCAN's changes of energy in a larger supercell of 128 atoms", "program": "VASP 6.6.1, with our DFT code for the band gap and the permittivities, and pydefect 0.10.1 for the correction", "known_error": "This sort of defect wasn't checked systematically, but donors' levels deeper than 0.1 eV were 0.3 eV from measured ones on average, and anion vacancies' 0.5 eV; those tests had no larger supercell and no relaxation in the hybrid."}, "notes": ["Charges from +1 to −1 were calculated, in a supercell of 54 atoms whose images lie 9.6 Å apart. There, at one mean-value k-point, away from Γ, VASP relaxed seven defect structures with PBEsol, and then, with r²SCAN, the best at each charge that the defect held. A relaxation stops, often at its first step in the second functional, once it is predicted to gain under 4 meV more in the first or 8 meV in the second, and that gain is counted. One that runs out of steps may have up to 50 meV left. The size correction (after Kumagai and Oba) uses a static permittivity of 8.8.", "Only the nearest neighbours are listed, so longer bonds may be left out.", "A shallow level's depth isn't the hybrid's own, since the model takes its mass and permittivity from the study in r²SCAN.", "The remaining notes are on the crystal's structure and ground state.", "The gap in r²SCAN is typically 20 to 30% too narrow, by our tests."], "caution": "Some of these results are doubtful; see the notes after them.", "values": {"host_band_gap_eV": 1.96, "stable_charges": [1, 0], "transition_levels": [{"charges": "+1/0", "above_valence_band_eV": 1.91, "below_conduction_band_eV": 0.06, "kind": "shallow donor"}]}, "structure": {"cell": {"a": 4.537}, "sites": [["B", "4a", 0, 0, 0], ["P", "4c", 0.25, 0.25, 0.25]], "relaxed_in": "r²SCAN", "starting_structure": "a measured one from the Crystallography Open Database"}, "ground_state": {"method": "r²SCAN", "program": "our DFT code", "energy_above_hull_meV_per_atom": 0, "magnetic_order": "none"}, "notes_on_the_results": {"notes": ["VASP then relaxed the perfect cell and two of the defect's structures in HSE06, on the same lattice. The perfect cell's atoms hardly moved. The valence-band top is the perfect cell's highest level, moved by r²SCAN's step from its k-point to the true top, and the gap of 2.0 eV is HSE06's by our DFT code.", "With r²SCAN, VASP also relaxed the states that are stable or nearly so in a larger supercell, of 128 atoms whose images lie 12.8 Å apart, and corrected them likewise. That changed their energies by −0.03 eV at +1. HSE06 wasn't run in that cell, and its energies at those charges are given the same changes.", "As the Fermi level rises through the gap, the defect's charge goes from +1 to 0. (+1/0) is shallow: no deeper state of its electron was found, and a hydrogen-like model with a calculated band mass of 0.31 free-electron masses binds it by roughly 0.055 eV. No negative state was found to be stable in the gap.", "Counting from the valence-band top, the study from r²SCAN's energies, in the same gap, has (+1/0) shallow, about 0.055 eV from the conduction-band bottom by a hydrogen-like model.", "At a charge of +1, it has 4 B at 2.01 Å and 6 P at 2.32 Å.", "In HSE06 some of the charge is in a band at a charge of 0, so that state is left out.", "The defect's own relaxation in HSE06 gained 0.00 eV at +1.", "These further numbers aren't settled. A state at a charge of 0 isn't counted, since some of the charge is in a band. If it is counted, then by HSE06's own states, at +1 and 0, (+1/0) lies 0.22 eV inside the conduction band. The energy of so spread an electron depends on the cell. At its one k-point, the perfect crystal's lowest empty level lies 0.71 eV above the conduction-band bottom, and the electron gains up to 0.21 eV by exchange with itself."]}, "run_times": {"this_property": ["Our DFT code, r²SCAN single point (2 atoms, 7×7×7 k-mesh): 2 s on 4 vCPUs (AMD EPYC).", "Our DFT code, HSE06 single point with band energies (2 atoms, 9×9×9 k-mesh, bands at 3 k-points): 10 s on 16 vCPUs (AMD EPYC).", "Our DFT code, r²SCAN single point with band energies (2 atoms, 9×9×9 k-mesh, bands at 4 k-points): 2 s on 4 vCPUs (AMD EPYC).", "Our DFT code, r²SCAN DFPT Γ-point phonons, permittivity and Born charges with their ground state (2 atoms, 7×7×7 k-mesh, 7×7×7 k-mesh for the density and further k-points of its own for the field's response): 4 s on 4 vCPUs (AMD EPYC).", "pydefect, finite-size charge corrections, 9 runs: 2 s each on 4 vCPUs, summing to 18 s.", "Its runs, timed or not, include those on the perfect crystal, and the semilocal search for the defect's structures."]}}